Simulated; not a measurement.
{"formula": "Mg3Ni4P4", "space_group": "Immm", "property": "orbital make-up of the electronic states", "method": {"name": "r²SCAN, with Löwdin's projections of the states", "program": "our DFT code", "known_error": "In our tests on 61 crystals, our DFT code and VASP agreed within 0.05 eV on a centre and 1 point on a share nine times in ten, but another choice of orbitals often changes a share by 10 to 60% of itself, and typically moves a centre by 0.1 eV, or by 0.3 for an early metal's d and 0.7 for a metal's p."}, "notes": ["Our DFT code projects the states on free atoms' orbitals, made orthogonal by Löwdin's method, and our own script averages over energy, so counts and shares are approximate.", "A shell's centre is the mean energy of the middle 80% of its filled states, over all its element's atoms, and its marks are the means around their 10% and 90% points. Its count includes its share of the bonds, so a formally empty shell has one too.", "Energies are from the Fermi level, and states are counted down to −12 eV, or −17 for P 3p. A shell may have gaps between its marks, so its centre is a mean and needn't be a level. Weight in a distant band can pull a mark far out, and the centre too.", "Densities of states are of both spins, and are converged to about 5%, except beside narrow peaks and in dips. Those at the Fermi level are averaged over about 0.1 eV, so beside a steep edge they take in its tail.", "The rest of the states lies in shells that aren't named, such as most elements' outer s, or in no orbital, as between the atoms. Most metals' empty p shells aren't projected on, so their neighbours' counts and shares take in part of that weight."], "values": {"filled_shells": {"Ni 3d": {"electrons_per_atom": 8.9, "centre_eV": -2.45, "lower_mark_eV": -4.6, "upper_mark_eV": -1.0}, "P 3p": {"electrons_per_atom": 4.3, "centre_eV": -4.84, "lower_mark_eV": -7.3, "upper_mark_eV": -1.3}}, "states_at_the_fermi_level_per_eV_per_atom": 0.4, "mean_states_per_eV_per_atom_in_ranges_from_the_fermi_level": {"−1.5 to 0 eV": 0.56, "−0.3 to 0 eV": 0.5, "0 to 0.3 eV": 0.34, "0 to 1.5 eV": 0.29}, "shares_at_the_fermi_level_percent": {"Ni 3d": 56, "P 3p": 33, "the rest": 11}, "states_at_the_fermi_level_per_eV_per_atom_of_its_element": {"Ni 3d": 0.61, "P 3p": 0.36}}, "structure": {"cell": {"a": 3.756, "b": 6.306, "c": 12.215}, "sites": [["Mg", "2a", 0, 0, 0], ["Mg", "4j", 0.5, 0, 0.3759], ["Ni", "8l", 0, 0.301, 0.3252], ["P", "4h", 0, 0.1908, 0.5], ["P", "4i", 0, 0, 0.2227]], "relaxed_in": "r²SCAN", "starting_structure": "a calculated one from the Alexandria database"}, "ground_state": {"method": "r²SCAN", "program": "our DFT code", "energy_above_hull_meV_per_atom": 48, "magnetic_order": "none"}, "notes_on_the_results": {"notes": ["Within 1.5 eV of the Fermi level the density of states, per eV and atom and averaged over about 0.1 eV, is highest (0.95) at the lower end of that range. Within 1.5 eV of the Fermi level it is lowest (0.21) at the upper end of that range."]}, "run_times": {"this_property": ["Our DFT code, r²SCAN single point with density of states (11 atoms, 10×10×10 k-mesh, 18×18×18 k-mesh for the density of states): 40 s on 16 vCPUs (AMD EPYC)."]}}